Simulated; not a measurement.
{"formula": "Ba3AlS4Br", "space_group": "Pnma", "property": "large polarons", "method": {"name": "r²SCAN+rVV10, by Fröhlich's model and Feynman's solution of it, from the band masses, the Born charges and the vibrations at Γ, with the response to a field in r²SCAN", "program": "dft", "known_error": "In our tests on six simple semiconductors and halides, the electrons' coupling lay within 20% of the value that follows from measurements in five (listed by Devreese, arXiv:cond-mat/0004497) and was half of it in CuCl (whose measured phonon we took from memory), and holes, edges of d or f bands and compounds of Pb, Bi or Po weren't tested."}, "notes": ["Spin–orbit coupling is left out. Where an edge is made of the levels of Br, other than s levels, it can change that carrier's mass severalfold, and the other values change with the mass.", "Masses are in electron masses, at the polar phonons' energy from each band edge, and α is the Fröhlich coupling. The model leaves out short-range forces, which can trap a carrier whatever its α.", "Here k is in the reciprocal vectors of the cell that is given.", "The remaining notes are on the crystal's structure and ground state.", "The gap in r²SCAN+rVV10 is typically 20 to 30% too narrow, by our tests."], "values": {"electron_frohlich_coupling": 2.88, "electron_polaron_binding_meV": 79, "electron_polaron_mass_m_e": 1.3, "hole_frohlich_coupling": 4.48, "hole_polaron_binding_meV": 125, "hole_polaron_mass_m_e": 6.3, "mean_longitudinal_polar_phonon_meV": 26}, "structure": {"cell": {"a": 12.35, "b": 9.621, "c": 8.473}, "sites": [["Ba", "4c", 0.0261, 0.25, 0.0864], ["Ba", "8d", 0.164, 0.0213, 0.5897], ["Al", "4c", 0.3945, 0.25, 0.8102], ["S", "4c", 0.2167, 0.25, 0.8621], ["S", "4c", 0.4915, 0.25, 0.0338], ["S", "8d", 0.0714, 0.5514, 0.1881], ["Br", "4c", 0.2673, 0.25, 0.33]], "relaxed_in": "r²SCAN+rVV10", "starting_structure": "a measured one from the Crystallography Open Database"}, "ground_state": {"method": "r²SCAN+rVV10", "program": "dft", "energy_above_hull_meV_per_atom": 0, "magnetic_order": "none"}, "notes_on_the_results": {"notes": ["ε∞ is 4.44 and ε₀ is 12.4, and 1/ε∞ − 1/ε₀, as a mean over directions, is 0.144. The longitudinal polar modes that screen most lie between 16 and 59 meV. One mean stands for them only roughly.", "Electrons, at Γ: the conductivity mass is 0.73, and α uses ⟨√m⟩² = 0.73. Summed over the polar modes, α is 2.88, and with a mean phonon of 26 meV the length √(ħ/2mω) is 14.0 Å. The polaron is bound by 78.9 meV, and its mass is 1.3.", "Holes, at the zone-boundary point k = (0.5, 0, 0.5): the conductivity mass is 1.5, and α uses ⟨√m⟩² = 1.7, over 2 bands. Summed over the polar modes, α is 4.48, and with a mean phonon of 26 meV the length √(ħ/2mω) is 9.2 Å. The polaron is bound by 125 meV, and its mass is 6.3. With the band's anisotropy, the coupling is taken to add to the polaron's mass as α = 5.16 would in a round band. The bands' mixing, which is left out, would make the polaron heavier. By direction and band, the masses run from about 0.93 to 11 or more, so one mass stands for them only roughly."]}, "run_times": {"this_property": ["r²SCAN+rVV10 finite-difference Γ-point phonons with their ground state (36 atoms, 12 k-points): 4.8 min on 16 vCPUs (Intel Xeon).", "r²SCAN DFPT permittivity and Born charges with their ground state (36 atoms, 12 k-points, further k-points of its own for the field's response): 40 s on 16 vCPUs (Intel Xeon).", "r²SCAN+rVV10 single point with band energies, 3 runs (36 atoms, 12 k-points): from 16 s (bands at 10 k-points) to 51 s (bands at 56 k-points) on 16 vCPUs (Intel Xeon), summing to 1.8 min.", "Together these used 2.0 vCPU-hours."]}}